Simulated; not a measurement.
{"formula": "C20H8NiS12", "space_group": "P-1", "property": "orbital make-up of the electronic states", "method": {"name": "r²SCAN+rVV10, with Löwdin's projections of the states", "program": "our DFT code", "known_error": "In our tests on 61 crystals, our DFT code and VASP agreed within 0.05 eV on a centre and 1 point on a share nine times in ten, but another choice of orbitals often changes a share by 10 to 60% of itself, and typically moves a centre by 0.1 eV, or by 0.3 for an early metal's d and 0.7 for a metal's p."}, "notes": ["Our DFT code projects the states on free atoms' orbitals, made orthogonal by Löwdin's method, and our own script averages over energy, so counts and shares are approximate.", "A shell's centre is the mean energy of the middle 80% of its filled states, over all its element's atoms, and its marks are the means around their 10% and 90% points. Its count includes its share of the bonds, so a formally empty shell has one too.", "Energies are from the Fermi level, and states are counted down to −12 eV, or −17 for C 2p and S 3p. A shell may have gaps between its marks, so its centre is a mean and needn't be a level. Weight in a distant band can pull a mark far out, and the centre too.", "Densities of states are of both spins, and are converged to about 5%, except beside narrow peaks and in dips. Those at the Fermi level are averaged over about 0.1 eV, so beside a steep edge they take in its tail.", "The rest of the states lies in shells that aren't named, such as most elements' outer s, or in no orbital, as between the atoms. Most metals' empty p shells aren't projected on, so their neighbours' counts and shares take in part of that weight."], "caution": "The crystal's structure or ground state is in some doubt; see the notes after the results.", "values": {"filled_shells": {"Ni 3d": {"electrons_per_atom": 8.7, "centre_eV": -2.34, "lower_mark_eV": -4.6, "upper_mark_eV": -1.1}, "C 2p": {"electrons_per_atom": 3.0, "centre_eV": null, "lower_mark_eV": null, "upper_mark_eV": -2.8}, "H 1s": {"electrons_per_atom": 0.7, "centre_eV": -7.21, "lower_mark_eV": -10.7, "upper_mark_eV": -4.9}, "S 3p": {"electrons_per_atom": 4.0, "centre_eV": -4.89, "lower_mark_eV": -9.1, "upper_mark_eV": -1.8}}, "states_at_the_fermi_level_per_eV_per_atom": 0.076, "mean_states_per_eV_per_atom_in_ranges_from_the_fermi_level": {"−1.5 to 0 eV": 0.14, "−0.3 to 0 eV": 0.12, "0 to 0.3 eV": 0.16, "0 to 1.5 eV": 0.065}, "shares_at_the_fermi_level_percent": {"S 3p": 59, "C 2p": 31, "Ni 3d": 7, "the rest": 3}, "states_at_the_fermi_level_per_eV_per_atom_of_its_element": {"Ni 3d": 0.22, "C 2p": 0.048, "H 1s": 0.0, "S 3p": 0.15}}, "structure": {"cell": {"a": 6.584, "b": 7.155, "c": 12.739, "alpha": 88.09, "beta": 94.53, "gamma": 72.43}, "sites": [["Ni", "1a", 0, 0, 0], ["C", "2i", 0.0184, 0.8643, 0.7775], ["C", "2i", 0.21, 0.9052, 0.7969], ["C", "2i", 0.2038, 0.7991, 0.6051], ["C", "2i", 0.1901, 0.5855, 0.2148], ["C", "2i", 0.2517, 0.754, 0.5051], ["C", "2i", 0.2439, 0.6467, 0.3128], ["C", "2i", 0.4175, 0.3418, 0.7437], ["C", "2i", 0.4716, 0.4033, 0.8412], ["C", "2i", 0.3335, 0.5604, 0.1383], ["C", "2i", 0.5595, 0.3179, 0.6663], ["H", "2i", 0.0382, 0.5579, 0.1977], ["H", "2i", 0.2681, 0.3095, 0.7279], ["H", "2i", 0.3617, 0.4196, 0.9016], ["H", "2i", 0.2908, 0.5128, 0.0622], ["S", "2i", -0.0341, 0.7888, 0.6528], ["S", "2i", 0.1539, 0.1117, 0.1273], ["S", "2i", 0.0769, 0.6864, 0.415], ["S", "2i", 0.2738, -0.0146, 0.9158], ["S", "2i", 0.3762, 0.8698, 0.6953], ["S", "2i", 0.5072, 0.2423, 0.541]], "relaxed_in": "r²SCAN+rVV10", "starting_structure": "a measured one from the Crystallography Open Database"}, "ground_state": {"method": "r²SCAN+rVV10", "program": "our DFT code", "energy_above_hull_meV_per_atom": 231, "magnetic_order": "none"}, "notes_on_the_results": {"notes": ["Part of C 2p lies far down, among the s bands, which pull its lower mark down to −13.4 eV, and can pull its centre too, which comes out at −7.14 eV, so neither is given as a value.", "Within 1.5 eV of the Fermi level the density of states, per eV and atom and averaged over about 0.1 eV, is highest (0.45) at −1.25 eV. It stays above half of that from −1.38 to −1.12 eV. Unaveraged, it is under 0.002, as in a gap or a very light band, from about +1.07 to +1.62 eV.", "The remaining notes are on the crystal's structure and ground state.", "The crystal's relaxation moved far from the starting structure.", "The ground state's bands, in r²SCAN+rVV10, touch or overlap only slightly, and that functional can close a real gap."]}, "run_times": {"this_property": ["Our DFT code, r²SCAN+rVV10 single point with density of states (41 atoms, 90 k-points, 660-point k-mesh for the density of states): 5.5 min on 16 vCPUs (Intel Xeon)."]}}